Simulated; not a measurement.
{"formula": "AlAs", "space_group": "P6_3/mmc", "property": "orbital make-up of the electronic states", "method": {"name": "r²SCAN, with Löwdin's projections of the states", "program": "our DFT code", "known_error": "In our tests on 61 crystals, our DFT code and VASP agreed within 0.05 eV on a centre and 1 point on a share nine times in ten, but another choice of orbitals often changes a share by 10 to 60% of itself, and typically moves a centre by 0.1 eV, or by 0.3 for an early metal's d and 0.7 for a metal's p."}, "notes": ["Our DFT code projects the states on free atoms' orbitals, made orthogonal by Löwdin's method, and our own script averages over energy, so counts and shares are approximate.", "A shell's centre is the mean energy of the middle 80% of its filled states, over all its element's atoms, and its marks are the means around their 10% and 90% points. Its count includes its share of the bonds, so a formally empty shell has one too.", "Energies are from the Fermi level, and states are counted down to −17 eV. A shell may have gaps between its marks, so its centre is a mean and needn't be a level. Weight in a distant band can pull a mark far out, and the centre too.", "Densities of states are of both spins, and are converged to about 5%, except beside narrow peaks and in dips. Those at the Fermi level are averaged over about 0.1 eV, so beside a steep edge they take in its tail.", "The rest of the states lies in shells that aren't named, such as most elements' outer s, or in no orbital, as between the atoms.", "The remaining notes are on the crystal's structure and ground state.", "A real form can lie above another if it is made at high pressure or temperature. DFT can also misrank two forms, as r²SCAN puts rutile above anatase, and hcp Co above bcc."], "structure": {"cell": {"a": 3.761, "c": 5.902}, "sites": [["Al", "2a", 0, 0, 0], ["As", "2c", "1/3", "2/3", 0.25]], "relaxed_in": "r²SCAN", "starting_structure": "a calculated one from the Materials Project"}, "values": {"filled_shells": {"Al 3p": {"electrons_per_atom": 1.8, "centre_eV": null, "lower_mark_eV": null, "upper_mark_eV": -1.4}, "As 4s": {"electrons_per_atom": 1.5, "centre_eV": -10.71, "lower_mark_eV": -12.7, "upper_mark_eV": -4.4}, "As 4p": {"electrons_per_atom": 3.8, "centre_eV": -3.11, "lower_mark_eV": -6.5, "upper_mark_eV": -0.7}}, "states_at_the_fermi_level_per_eV_per_atom": 0.14, "mean_states_per_eV_per_atom_in_ranges_from_the_fermi_level": {"−1.5 to 0 eV": 0.45, "−0.3 to 0 eV": 0.22, "0 to 0.3 eV": 0.095, "0 to 1.5 eV": 0.15}, "shares_at_the_fermi_level_percent": {"As 4p": 67, "Al 3p": 13, "the rest": 20}, "states_at_the_fermi_level_per_eV_per_atom_of_its_element": {"Al 3p": 0.035, "As 4s": 0.001, "As 4p": 0.19}}, "ground_state": {"method": "r²SCAN", "program": "our DFT code", "energy_above_hull_meV_per_atom": 318, "magnetic_order": "none"}, "notes_on_the_results": {"notes": ["Part of Al 3p lies far down, among the s bands, which pull its lower mark down to −12.1 eV, and can pull its centre too, which comes out at −5.88 eV, so neither is given as a value.", "Within 1.5 eV of the Fermi level the density of states, per eV and atom and averaged over about 0.1 eV, is highest (0.55) at −0.65 eV. Within 1.5 eV of the Fermi level it is lowest (0.081) at +0.50 eV.", "The remaining notes are on the crystal's structure and ground state.", "The crystal lies 318 meV per atom above another structure of this formula, a measured one (COD 1540257) in space group F-43m."]}, "run_times": {"this_property": ["Our DFT code, r²SCAN single point with density of states (4 atoms, 726 k-points, 4,400-point k-mesh for the density of states): 9 s on 4 vCPUs (AMD EPYC)."]}}